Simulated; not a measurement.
{"formula": "SrPtGeO6", "space_group": "P-31c", "property": "refractive index and optical absorption", "method": {"name": "r²SCAN by independent particles, moved to HSE06's gap, without excitons, local fields, phonons or spin–orbit coupling", "program": "dft", "known_error": "In our test on PbTe, whose gap spin–orbit coupling nearly closes, this method falsely made it a solar cell of 28% efficiency."}, "notes": ["In a magnet one shift for all transitions is crude, and those within an ion's own shell, which colour many such crystals, are missing. If p, d or f levels of Pt form a band edge, spin–orbit coupling mixes them, which can brighten a weak or forbidden transition, though not one that parity forbids, and can shrink the spread between polarisations.", "Spin–orbit coupling, which is left out, may change the gap and this spectrum.", "The onsets share the error of HSE06's gap. In our one test on a magnet of a 4d or 5d metal HSE06's gap was about 2 eV wider than the measured one, and in 44 magnetic insulators of 3d metals it missed by 0.7 eV on average.", "Coordinates of k are in the reciprocal axes of the conventional cell.", "The remaining notes are on the crystal's structure and ground state.", "With spin–orbit coupling a gap in r²SCAN is usually too narrow, so it needn't be nearer the real one than the gap without.", "The magnetic orders were compared without spin–orbit coupling, which is strong on Pt, and can change which is lowest.", "r²SCAN can choose the wrong magnetic order, or give one to a crystal that really has none."], "caution": "Some of these results are doubtful; see the notes after them.", "structure": {"cell": {"a": 5.089, "c": 10.868}, "sites": [["Sr", "2b", 0, 0, 0], ["Pt", "2c", "1/3", "2/3", 0.25], ["Ge", "2d", "2/3", "1/3", 0.25], ["O", "12i", 0.0082, 0.3753, 0.6532]], "relaxed_in": "r²SCAN", "starting_structure": "a calculated one from the Alexandria database"}, "values": {"refractive_index_at_long_wavelengths": 4.04, "electronic_permittivity": 16.3, "refractive_index_at_589_nm": 1.5, "refractive_index_at_589_nm_by_polarisation": {"across c": 1.48, "along c": 1.53}, "birefringence_at_long_wavelengths": 1.982, "birefringence_at_589_nm": 0.05, "abbe_number": null, "onset_of_direct_absorption_at_1_per_μm_eV": 0.45, "onset_above_band_gap_eV": 0.0, "onset_of_direct_absorption_at_10_per_μm_eV": 0.5, "direct_absorption_at_589_nm_per_μm": 16, "efficiency_of_an_ideal_solar_cell_0.5_μm_thick_by_direct_absorption_percent": 12.0}, "ground_state": {"method": "r²SCAN", "program": "dft", "energy_above_hull_meV_per_atom": 89, "magnetic_order": "antiferromagnetic"}, "notes_on_the_results": {"notes": ["Spin–orbit coupling takes much of r²SCAN's gap, so this spectrum, which lacks it, may be far from the real one.", "Every transition is moved up by 0.22 eV, which makes the least direct gap 0.45 eV, as in HSE06. That is also its band gap.", "The transition across r²SCAN's least direct gap, at a point near k = (0.34, 0.32, 0.07), is weak: its Kane energy 2|p|²/m is 0.14 eV, as a mean over polarisations (0.21 across c and 0.00 along c). No transition at that point up to 3.0 eV higher has a mean Kane energy of 1 eV. But absorption is strong just above that gap, so the transition across the least direct gap doesn't describe the edge.", "Some polarisation reaches 1 per μm at 0.45 eV, and at 0.79 eV all of them do, a spread of 0.35 eV. By axis, it is first reached at 0.45 eV across c and 0.79 eV along c.", "Up to 7 eV, the mean ε₂, smoothed by 0.1 eV, has 6 peaks, of which the lowest in energy and the most prominent are 21 at 0.7 eV, 5.2 at 1.6 eV, 5.0 at 5.8 eV and 5.3 at 6.6 eV.", "Light of 589 nm lies above the direct gap, so the index there is the real part of a complex one, which we haven't tested and which can change fast with the wavelength. The mean index doesn't rise from 656 nm to 486, where it is 2.05 and 1.39, so it has no Abbe number.", "Sunlight (AM1.5G) offers 66.8 mA/cm² above the band gap of 0.45 eV, of which a film 500 nm thick on a mirror, with no reflection at its front, absorbs 66.7. With only the radiative loss of a perfect absorber with that gap, a film's efficiency would be 12.0%.", "Where absorption is strong near so narrow a direct gap, a small error in that gap changes the index greatly, even at long wavelengths. So the index, the permittivity and any birefringence may be far off.", "HSE06 can hold up moments and open a false gap in a compound of a 4d or 5d metal that is really a metal, as many ruthenates and molybdates are.", "The remaining notes are on the crystal's structure and ground state.", "Without a U, the gap in r²SCAN of a compound with moments on an open d shell can be several times too narrow.", "By the formula's charges, its Pt has four 5d electrons, and in an octahedron spin–orbit coupling usually leaves such an ion with no moment (J = 0). So the real crystal may well have no moments on Pt, and no order of them. In our tests K₂OsBr₆ and Ba₂YIrO₆ kept their moments even with the coupling, though both are really non-magnetic (Warzanowski et al., doi:10.1103/PhysRevB.108.125120, 2023; and Hammerath et al., arXiv:1707.06027, 2017)."]}, "run_times": {"this_property": ["HSE06 single point with band energies, 3 runs (18 atoms, 32 k-points, spin-polarised): from 96 s (bands at 3 k-points) to 2.7 min (bands at 21 k-points) on 16 vCPUs (AMD EPYC), summing to 7.0 min.", "PBEsol+U single point, 4 runs (18 atoms, 12 k-points, spin-polarised): 11 to 20 s each on 4 vCPUs (AMD EPYC), summing to 56 s.", "PBEsol+U search for the lowest filling of the orbitals (18 atoms, 12 k-points, spin-polarised, light settings): 7 s on 4 vCPUs (AMD EPYC).", "HSE06 single point with band energies (18 atoms, 32 k-points, bands at 3 k-points, spin-polarised): 2.2 min on 16 vCPUs (AMD EPYC).", "r²SCAN single point with independent-particle optics, 2 runs (18 atoms, 256 k-points, spin-polarised): 39 s (1 k-point for the optics, 42 empty bands) and 8.2 min (74 empty bands, k·p interpolation between the k-points) on 16 vCPUs (AMD EPYC).", "Together these used 4.9 vCPU-hours."]}}